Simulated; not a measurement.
{"material": "anatase TiO₂ with 1 Mg for Ti and 1 W for Ti in 16 formula units, in the lowest arrangement found, stress-free", "wanted": "its permittivity, soft modes and gap, as a capacitor's dielectric", "series": ["anatase TiO₂ with 1 Mg for Ti in 16 formula units, made neutral, in the lowest arrangement found, stress-free: what makes it neutral changes", "anatase TiO₂ with n times 1 Mg for Ti and 1 W for Ti, in the lowest arrangement found, stress-free: the share changes", "anatase TiO₂ with 1 M for Ti and 1 W for Ti in 16 formula units, in the lowest arrangement found, stress-free: M changes"], "method": "Plane-wave PAW DFT in VASP 6.6.1 (a patched build, r10), at 0 K and without spin, in a neutral periodic cell, Ti₁₄MgWO₃₂. It has a cutoff of 600 eV, mostly the GW potentials, a correction for Pulay stress, and 4 k-points, moved a quarter of a step off Γ. The learned potential PET-MAD relaxed all 5 distinct arrangements of the added and missing atoms. It then searched for distortions from 184 shaken starts, and PBEsol relaxed its lowest 2 minima and went on from the lowest. The arrangements had two searches, of which the second and longer favoured symmetric ones, and replaced the first only if PBEsol put it 3 meV per formula unit lower. As the cell repeats, its added Mg and W atoms form endless rows of sites under 4 Å apart. Each functional relaxed the atoms and the lattice itself, and went on downhill wherever a vibration at Γ was unstable, alone or with a strain, whose stiffness was taken from the learned potential. So only distortions with this cell's period were tried. Force constants are by central differences: along all 141 directions in PBEsol, and along the soft and polar ones (22 in r²SCAN+rVV10 and 27 in the LDA) in the others, with PBEsol's between the rest. Optical permittivities and Born charges are by perturbation theory, which VASP doesn't have for meta-GGAs. So each permittivity that is labelled r²SCAN+rVV10 has that functional's structure and forces, but PBEsol's optical part and Born charges on that structure. For fields of 1 MV/cm, the atoms are relaxed at fixed strain under the field's forces on their zero-field Born charges, with the symmetry that the field leaves. Gaps are on a finer mesh through Γ. A hybrid's is for the r²SCAN+rVV10 structure, as PBEsol's gap there plus the hybrid's change from it on a coarse mesh. The dielectric-dependent hybrid is PBE0 with its share of exact exchange set to 1 over PBEsol's mean optical permittivity there.", "definitions": "Permittivities are relative and at fixed strain, for one domain with classical ions at 0 K, and have no part from moving walls, hopping defects or carriers. a, b and c are the conventional axes of the ideal anatase structure, as this cell deforms them. Where it shears them, values along a, b and c are along the three perpendicular directions that lie nearest to them. A mean is a third of the trace. A numerical range is for every force constant being 0.1 eV/Å² stiffer or softer, and a permittivity is given as over a value where a direction that carries a dipole is too flat to resolve. The permittivity between two fields is the change in electric displacement over the change in field, each applied to the relaxed cell. An axis's soft mode is the lowest transverse vibration that gives at least a tenth of the ions' permittivity along it, or else the one that gives most. Where several give about a tenth, a slight change in the forces can change which that is. A negative frequency is an imaginary one. A polar distortion is one that allows a polarisation which the ions on their ideal sites wouldn't, and may be only a dopant's off-centring. Shifts are from the nearest ideal sites, less the anions' mean shift. Their polarisation has no part from the electrons, and includes that of the atoms that move around a dopant or vacancy, which isn't ferroelectricity. Space groups hold within 0.012 Å, and coordinations are Hoppe's effective ones. A cell's framework is the bonds of the cations on Ti's sites, up to 1.3 times each one's mean length. The cell counts as its phase while it keeps most of the ideal framework's bonds, gains few others, and keeps roughly its shape, so it may be tilted, distorted, or rebuilt around a dopant.", "known_errors": ["Against measurements, where the first method is judged by marks that were set beforehand. In these checks alone, a cell with any polar distortion counts as having a 1/ε of 0, since none of the measured crystals is ferroelectric.", "1/ε of rutile, anatase, SnO₂ and GeO₂ at room temperature, in r²SCAN+rVV10, PBEsol and the LDA: 7 values are off by a mean 27%, 31% and 21%, or with signs −23%, −31% and −19% (mark 20%). That misses.", "1/ε of rutile, titanates and BaZrO₃ under 50 K, in r²SCAN+rVV10, PBEsol and the LDA: 6 values are off by a mean 32%, 49% and 31%, or with signs −27%, −49% and −2.7% (mark 20%). That misses.", "1/ε between undoped oxides or their axes, in r²SCAN+rVV10, PBEsol and the LDA: 20 changes are off by 23%, 24% and 26% of their mean size (mark 50%); the sign is right in 20, 20 and 20 of 20 (mark 80%). That passes. Scored again afterwards, with each polar cell's own permittivity: 20 changes are off by 24%, 26% and 26% of their mean size; the sign is right in 20, 19 and 20 of 20.", "1/ε with doping or alloying, in rutile, perovskites and MgO, where Al in rutile has only a sign, in r²SCAN+rVV10, PBEsol and the LDA: 7 changes are off by 132%, 122% and 136% of their mean size (mark 50%); the sign is right in 8, 5 and 7 of 10 (mark 80%). That misses. Scored again afterwards, with each polar cell's own permittivity: 7 changes are off by 62%, 72% and 63% of their mean size; the sign is right in 8, 6 and 7 of 10.", "SrTiO₃'s permittivity between ±1 MV/cm at room temperature, from a fit that is probably extrapolated, and which of two directions in rutile a field lowers more, in r²SCAN+rVV10, PBEsol and the LDA: 1 value is off by 39%, 54% and 17%, or with signs 39%, 54% and 17% (mark 30%); the sign is right in 1, 1 and 1 of 1 (mark 100%). That misses.", "Undoped oxides' soft modes at room temperature, in r²SCAN+rVV10, PBEsol and the LDA: 11 values are off by a mean 17%, 27% and 15%, or with signs −14%, −27% and −9% (mark 15%). That misses.", "Undoped oxides' lattice constants at room temperature, in r²SCAN+rVV10, PBEsol and the LDA: 12 values are off by a mean 0.2%, 0.3% and 1.2%, or with signs −0.2%, −0.3% and −1.2% (mark 0.5%). That passes.", "Undoped oxides' optical permittivity, which for the first method is PBEsol's on its structure, in r²SCAN+rVV10, PBEsol and the LDA: 7 values are off by a mean 15%, 16% and 15%, or with signs 15%, 16% and 15% (mark 10%). That misses.", "Undoped oxides' gaps, mostly optical ones, in HSE06, the dielectric-dependent hybrid, r²SCAN+rVV10, PBEsol and the LDA: 18 values are off by a mean 8%, 6%, 29%, 42% and 40%, or with signs −2.6%, 3.0%, −29%, −42% and −40% (mark 10%); 11 changes are off by 38%, 20%, 38%, 48% and 43% of their mean size (mark 50%); the sign is right in 10, 11, 10, 9 and 10 of 11 (mark 80%). That passes.", "A ferroelectric cell's permittivity is that of one frozen domain. So a dopant or strain that makes it more polar can lower it here, and yet raise it at room temperature, by bringing the Curie point nearer. No such permittivity has a check against measurements.", "A finer k-mesh moved a soft mode's force constant by up to 0.1 eV/Å² in rutile, anatase and SrTiO₃, which is about 3% of a permittivity of 100, and 30% of one of 1,000. Equivalent axes can differ by as much. Four cases were repeated whole on finer meshes, which moved their gaps by under 1%.", "In the first 63 repeats in Quantum ESPRESSO, with other potentials, PBEsol's 1/ε differed by a median 3%. Soft crystals differed more: KTaO₃'s permittivity was about 330 here and 2,500 there, and BaO's 109 and 75.", "A doped cell is one arrangement, and not an average over them. So the arrangement, and the cell's shape, can decide the sign of a change, and of a trend with the share.", "The learned potential slightly favours polar forms. Of the first 135 cells that were searched again from another seed, two ended lower, by 1 and 4 meV per formula unit. "], "static_permittivity_along_a_b_c": {"r²SCAN+rVV10": [47.8, 63.6, 24.2], "PBEsol": [52.1, 77.0, 25.6], "LDA": [44.3, 56.9, 24.0]}, "mean_static_permittivity": {"r²SCAN+rVV10": 45.2, "PBEsol": 51.6, "LDA": 41.7}, "optical_permittivity_along_a_b_c": {"PBEsol on the r²SCAN+rVV10 structure": [6.48, 6.56, 5.93], "PBEsol": [6.46, 6.55, 5.92], "LDA": [6.51, 6.59, 5.94]}, "along b (the most polarisable axis in PBEsol)": {"static_permittivity's_numerical_range": {"r²SCAN+rVV10": [62.3, 65.0], "PBEsol": [74.4, 80.0], "LDA": [55.9, 58.0]}, "permittivity_between_fields_of_±1_MV_per_cm": {"r²SCAN+rVV10": 62.2, "PBEsol": 70.8, "LDA": 56.1}, "polarisation_gained_in_each_field_uC_per_cm2": {"r²SCAN+rVV10": [5.42, 5.42], "PBEsol": [6.18, 6.18], "LDA": [4.88, 4.88]}, "energy_stored_in_each_field_J_per_cm3": {"r²SCAN+rVV10": [2.67, 2.67], "PBEsol": [2.96, 2.96], "LDA": [2.41, 2.41]}}, "soft_mode_along_a_b_c_per_cm": {"r²SCAN+rVV10": [233, 130, 328], "PBEsol": [223, 118, 309], "LDA": [228, 185, 334]}, "its_share_of_the_ions'_permittivity": {"r²SCAN+rVV10": [0.11, 0.13, 0.66], "PBEsol": [0.18, 0.19, 0.13], "LDA": [0.12, 0.13, 0.66]}, "the_cell's_lowest_and_highest_optical_vibration_per_cm": {"PBEsol": [58, 871]}, "gap_eV": {"r²SCAN+rVV10": 2.58, "PBEsol": 2.19, "LDA": 2.16, "HSE06": 3.72, "dielectric-dependent hybrid": 3.61}, "dielectric-dependent_hybrid's_share_of_exact_exchange": 0.158, "space_group": {"r²SCAN+rVV10": "Pmm2, whose arrangement is itself polar", "PBEsol": "Pmm2, whose arrangement is itself polar", "LDA": "Pmm2, whose arrangement is itself polar"}, "a_b_c_A": {"r²SCAN+rVV10": [3.788, 3.784, 9.555], "PBEsol": [3.784, 3.78, 9.588], "LDA": [3.755, 3.753, 9.496]}, "angles_deg": {"r²SCAN+rVV10": [90.0, 90.0, 90.0], "PBEsol": [90.0, 90.0, 90.0], "LDA": [90.0, 90.0, 90.0]}, "volume_per_formula_unit_A3": {"r²SCAN+rVV10": 34.24, "PBEsol": 34.29, "LDA": 33.45}, "mean_polar_shift_of_Ti_along_a_b_c_A": {"r²SCAN+rVV10": [0.0, 0.0, 0.008], "PBEsol": [0.0, 0.0, 0.008], "LDA": [0.0, 0.0, 0.008]}, "polarisation_of_the_ions'_shifts_by_formal_charges_uC_per_cm2": {"r²SCAN+rVV10": 1.9, "PBEsol": 1.9, "LDA": 1.9}, "what_explains_them_in_r²SCAN+rVV10": {"by_element": {"Ti": {"mean_bond_A": 1.943, "shortest_bond_A": 1.855, "coordination": 5.9, "largest_shift_A": 0.11, "mean_PBEsol_born_charge_along_a_b_c_e": [6.45, 6.45, 5.5]}, "Mg": {"mean_bond_A": 2.028, "shortest_bond_A": 1.985, "coordination": 5.9, "largest_shift_A": 0.01, "mean_PBEsol_born_charge_along_a_b_c_e": [2.71, 2.38, 2.41]}, "W": {"mean_bond_A": 1.905, "shortest_bond_A": 1.858, "coordination": 5.9, "largest_shift_A": 0.04, "mean_PBEsol_born_charge_along_a_b_c_e": [6.08, 8.29, 7.47]}, "O": {"largest_shift_A": 0.12, "mean_PBEsol_born_charge_along_a_b_c_e": [-3.09, -3.16, -2.71]}}, "framework's_bonds": {"ideal": 96, "lost": 0, "new": 0}, "valence_edge": {"over_the_mean_potential_at_the_oxygen_cores_eV": 122.34, "elements'_shares": {"O": 0.96}}, "conduction_edge": {"over_the_mean_potential_at_the_oxygen_cores_eV": 124.92, "elements'_shares": {"Ti": 0.96}}}, "changes": {"from": "anatase TiO₂, stress-free", "1000 over the mean static permittivity": {"r²SCAN+rVV10": 1.1, "PBEsol": 0.1, "LDA": 1.6, "methods_agree_on_the_sign": "too close to tell"}, "the permittivity between fields of ±1 MV/cm along the most polarisable axis": {"r²SCAN+rVV10": 4.9, "PBEsol": 8.2, "LDA": 3.0, "methods_agree_on_the_sign": "yes"}, "the gap, in eV": {"r²SCAN+rVV10": 0.03, "PBEsol": 0.05, "LDA": 0.05, "HSE06": 0.03, "dielectric-dependent hybrid": 0.11, "methods_agree_on_the_sign": "yes"}}, "r²SCAN+rVV10_structure": {"cell_A": [[7.575, 0.0, 0.0], [0.0, 7.568, 0.0], [0.0, 0.0, 9.555]], "fractional_positions": {"Ti": "0.0032 0.0000 0.9990; 0.2500 0.2550 0.5069; 0.0051 0.2478 0.2507; 0.2500 0.0000 0.7426; 0.0102 0.5000 0.0071; 0.2500 0.7450 0.5069; 0.0051 0.7522 0.2507; 0.4968 0.0000 0.9990; 0.7500 0.2447 0.4907; 0.4949 0.2478 0.2507; 0.7500 0.0000 0.7547; 0.4898 0.5000 0.0071; 0.7500 0.7553 0.4907; 0.4949 0.7522 0.2507", "Mg": "0.2500 0.5000 0.7489", "W": "0.7500 0.5000 0.7534", "O": "0.9992 0.0000 0.2078; 0.2500 0.2442 0.7032; 0.9987 0.2497 0.4569; 0.2500 0.0000 0.9577; 0.2500 0.0000 0.5362; 0.9978 0.2493 0.0426; 0.2500 0.2483 0.2873; 0.9981 0.0000 0.7918; 0.9988 0.5000 0.2097; 0.2500 0.7558 0.7032; 0.9987 0.7503 0.4569; 0.2500 0.5000 0.9675; 0.2500 0.5000 0.5288; 0.9978 0.7507 0.0426; 0.2500 0.7517 0.2873; 0.9895 0.5000 0.7956; 0.5008 0.0000 0.2078; 0.7500 0.2537 0.7102; 0.5013 0.2497 0.4569; 0.7500 0.0000 0.9569; 0.7500 0.0000 0.5446; 0.5022 0.2493 0.0426; 0.7500 0.2479 0.2922; 0.5019 0.0000 0.7918; 0.5012 0.5000 0.2097; 0.7500 0.7463 0.7102; 0.5013 0.7503 0.4569; 0.7500 0.5000 0.9580; 0.7500 0.5000 0.5464; 0.5022 0.7507 0.0426; 0.7500 0.7521 0.2922; 0.5105 0.5000 0.7956"}}, "run_times": ["a search with the learned potential PET-MAD (48 atoms): 301 s on 16 vCPUs (AMD EPYC).", "a search with the learned potential PET-MAD (48 atoms): 217 s on 32 vCPUs (Intel Xeon).", "PBEsol relaxation in VASP, 3 runs (48 atoms): 188 to 373 s each on 32 vCPUs (AMD EPYC, Intel Xeon).", "PBEsol forces on displaced atoms in VASP, 4 runs (48 atoms): 1,059 to 2,483 s each on 32 vCPUs (AMD EPYC, Intel Xeon).", "r²SCAN+rVV10 relaxation in VASP (48 atoms): 1,537 s on 32 vCPUs (Intel Xeon).", "PBEsol permittivity and Born charges by perturbation theory in VASP, 2 runs (48 atoms): 1,606 to 2,407 s each on 32 vCPUs (AMD EPYC, Intel Xeon).", "r²SCAN+rVV10 forces on displaced atoms in VASP, 4 runs (48 atoms): 884 to 1,557 s each on 32 vCPUs (AMD EPYC, Intel Xeon).", "r²SCAN+rVV10 relaxation under constant forces in VASP (48 atoms): 1,613 s on 32 vCPUs (AMD EPYC).", "r²SCAN+rVV10 levels on a fine mesh in VASP (48 atoms): 1,735 s on 32 vCPUs (AMD EPYC).", "PBEsol relaxation under constant forces in VASP (48 atoms): 304 s on 32 vCPUs (AMD EPYC).", "PBEsol levels on a fine mesh in VASP, 2 runs (48 atoms): 911 to 1,079 s each on 32 vCPUs (AMD EPYC).", "LDA relaxation in VASP (48 atoms): 461 s on 32 vCPUs (AMD EPYC).", "LDA forces on displaced atoms in VASP, 3 runs (48 atoms): 381 to 975 s each on 32 vCPUs (AMD EPYC, Intel Xeon).", "LDA permittivity and Born charges by perturbation theory in VASP (48 atoms): 1,328 s on 32 vCPUs (AMD EPYC).", "LDA relaxation under constant forces in VASP (48 atoms): 330 s on 32 vCPUs (AMD EPYC).", "LDA levels on a fine mesh in VASP (48 atoms): 859 s on 32 vCPUs (AMD EPYC).", "HSE06 single point in VASP (48 atoms): 1,994 s on 32 vCPUs (Intel Xeon).", "dielectric-dependent hybrid single point in VASP (48 atoms): 1,619 s on 32 vCPUs (AMD EPYC)."]}